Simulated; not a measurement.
{"formula": "Y3O4Cl", "space_group": "Cmcm", "property": "spin–orbit splittings at the band edges", "method": {"name": "r²SCAN with spin–orbit coupling", "program": "dft", "known_error": "In our tests on 11 semiconductors with no atom heavier than tellurium, r²SCAN's split-off energies were typically 5% under the measured ones (in Carrier and Wei, arXiv:cond-mat/0403409), while its gaps are usually too narrow, and its spin splittings have had only one test against measurement (Sakano et al., arXiv:1205.3005)."}, "notes": ["The bands, and so the gap, were made self-consistent with spin–orbit coupling, with no atom moved.", "The crystal has an inversion, which with time reversal keeps every level twofold, so no band's spins are split.", "The remaining notes are on the crystal's structure and ground state.", "The gap in r²SCAN is typically 20 to 30% too narrow, by our tests."], "structure": {"cell": {"a": 4.025, "b": 11.62, "c": 11.602}, "sites": [["Y", "4c", 0, 0.3763, 0.25], ["Y", "8f", 0, 0.3204, 0.6013], ["O", "4c", 0, 0.5611, 0.25], ["O", "4c", 0, 0.8022, 0.25], ["O", "8f", 0, 0.267, 0.0886], ["Cl", "4a", 0, 0, 0]], "relaxed_in": "r²SCAN", "starting_structure": "a calculated one from the Materials Cloud three-dimensional crystals database, as copied in the data set Massive Atomic Diversity"}, "values": {"r²SCAN_gap_without_the_coupling_eV": 4.85, "r²SCAN_gap_with_the_coupling_eV": 4.85, "valence_top_at": "Γ", "conduction_bottom_at": "Γ", "valence_spin_splitting_meV": 0, "valence_spin_splitting_coefficient_α_eV_Å": 0, "conduction_spin_splitting_meV": 0, "conduction_spin_splitting_coefficient_α_eV_Å": 0}, "ground_state": {"method": "r²SCAN", "program": "dft", "energy_above_hull_meV_per_atom": 13, "magnetic_order": "none"}, "notes_on_the_results": {"notes": ["Without the coupling, neither edge is a threefold level that lies clear of the other bands, so no split-off energy is given."]}, "run_times": {"this_property": ["r²SCAN+SOC single point with band energies (16 atoms, 40 k-points, with a search for the band edges over many further k-points): 16 s on 16 vCPUs (AMD EPYC)."]}}